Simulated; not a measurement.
{"formula": "HfO2", "space_group": "P4_2/mnm", "property": "point defect", "of": {"defect": "Tm on Hf's site"}, "method": {"name": "HSE06 supercell at one k-point, with the atoms held where r²SCAN left them after a search in PBEsol, and corrected for its size, with the 4f electrons of Tm held in the core, as many as Tm³⁺ has", "program": "VASP 6.6.1, with our DFT code for the band gap and the permittivities, and pydefect 0.10.1 for the correction", "known_error": "This sort of defect wasn't checked systematically, but donors' levels deeper than 0.1 eV were 0.3 eV from measured ones on average, and anion vacancies' 0.5 eV; any level at which the 4f shell of Tm gains or loses an electron is missing, and so is any charge that needs one; it binds localised holes less deeply than our study in r²SCAN, by up to 2 eV in the widest gaps."}, "notes": ["Charges from +1 to −1 were calculated, in a supercell of 72 atoms whose images lie 9.7 Å apart. There, at one mean-value k-point, away from Γ, VASP relaxed ten defect structures with PBEsol, and then, with r²SCAN, the best at each charge that the defect held. A relaxation stops, often at its first step in the second functional, once it is predicted to gain under 4 meV more in the first or 8 meV in the second, and that gain is counted. One that runs out of steps may have up to 50 meV left. The size correction (after Kumagai and Oba) uses a static permittivity of 25 to 29 by axis.", "VASP then ran HSE06 on three of the defect's structures and on the perfect cell, with the atoms held. Those are the states that were stable in r²SCAN or might become so, and the hybrid hasn't tested any other charge. The valence-band top is the perfect cell's highest level, moved by r²SCAN's step from its k-point to the true top, and the gap of 5.6 eV is HSE06's by our DFT code. These values leave out spin–orbit coupling, which hardly changes the ground state's gap.", "The 4f electrons of Tm are held in the core, so any band edge, level or trapping that they would bring is left out.", "This Tm has no valence electron left to give once the defect's charge is −1, so at +1 the further holes are on the host's atoms. Only the nearest neighbours are listed, so longer bonds may be left out.", "The remaining notes are on the crystal's structure and ground state.", "The gap in r²SCAN is typically 20 to 30% too narrow, by our tests."], "caution": "Some of these results are doubtful; see the notes after them.", "structure": {"cell": {"a": 4.838, "c": 3.22}, "sites": [["Hf", "2a", 0, 0, 0], ["O", "4f", 0.3051, 0.3051, 0]], "relaxed_in": "r²SCAN", "starting_structure": "a calculated one from the Materials Project"}, "values": {"host_band_gap_eV": 5.63, "stable_charges": null, "transition_levels": [{"charges": "+1/0", "above_valence_band_eV": null, "below_conduction_band_eV": null}, {"charges": "0/-1", "above_valence_band_eV": null, "below_conduction_band_eV": null}]}, "ground_state": {"method": "r²SCAN", "program": "our DFT code", "energy_above_hull_meV_per_atom": 41, "magnetic_order": "none"}, "notes_on_the_results": {"notes": ["As the Fermi level rises through the gap, the defect's charge seems to go from +1 to 0, then −1. (+1/0) isn't settled: at a charge of 0, the study in r²SCAN, with self-interaction taken out, traps its hole, and the hybrid binds it less than that study does, and by under 0.6 eV if at all, on a structure from that study. The charge of +1 may not be stable at all, since the state at a charge of 0 may lie lower. (0/−1) isn't settled: at a charge of 0, the study in r²SCAN, with self-interaction taken out, traps its hole, and the hybrid binds it less than that study does, and by under 0.6 eV if at all, on a structure from that study. Whatever that state's energy, the charges +1 and −1 cross 0.20 eV above the valence-band top and 5.44 eV below the conduction-band bottom, so the acceptor level is at least that deep.", "Counting from the valence-band top, the study from r²SCAN's energies, in the same gap, has (0/−1) at 0.57 eV. That study's energy at a charge of 0 isn't plain r²SCAN's, whose self-interaction tends to spread a carrier. The trapped hole's energy is taken from its orbital, as calculated in the same structure without that carrier.", "At a charge of −1, it has 6 O at 2.17 to 2.21 Å, where Hf had 6 O at 2.09 Å. At a charge of +1, it has 6 O at 2.07 to 2.31 Å, where Hf had 6 O at 2.09 Å, and lies 0.3 Å off the site, and one O atom has moved 1.1 Å off its site, and two O have formed a bond of 1.50 Å.", "At a charge of +1, HSE06 leaves a force of 0.8 eV/Å, net of any in the perfect cell, on an atom, so that state might gain up to some tenths of an eV by relaxing. With self-interaction taken out, the study in r²SCAN traps a hole 0.57 eV from the valence-band top, at a charge of 0. Methods can differ by half an eV or more on such a carrier, even on one structure.", "These further numbers aren't settled. A state at a charge of 0 isn't counted, since a carrier is bound less than in r²SCAN with its self-interaction taken out. If it is counted, then by HSE06's own states, at +1, 0 and −1, (+1/0) lies 0.14 eV above the valence-band top, and (0/−1) lies 0.25 eV above the valence-band top.", "No starting structure put a second hole into the first one's distortion, so a state with two may lie lower than any here, which would deepen its level or add one.", "HSE06 often makes so wide a gap too narrow, by a few tenths of an eV or, in the widest, by over 2 eV, so levels may lie further from one edge or both than is given, and one just inside the true gap may be missed.", "The remaining notes are on the crystal's structure and ground state.", "The crystal lies 41 meV per atom above another structure of this formula, a measured one (COD 1528988) in space group P2_1/c."]}, "run_times": {"this_property": ["Our DFT code, r²SCAN single point (6 atoms, 175 k-points): 6 s on 4 vCPUs (Intel Xeon).", "Our DFT code, HSE06 single point with band energies (6 atoms, 64 k-points, bands at 1 k-point): 12 s on 16 vCPUs (Intel Xeon).", "Our DFT code, r²SCAN single point with band energies (6 atoms, 250 k-points, bands at 4 k-points): 4 s on 4 vCPUs (Intel Xeon).", "Our DFT code, r²SCAN DFPT Γ-point phonons, permittivity and Born charges with their ground state (6 atoms, 175 k-points, further k-points of its own for the field's response): 26 s on 4 vCPUs (Intel Xeon).", "pydefect, finite-size charge corrections, 18 runs: 2 to 3 s each on 4 vCPUs (AMD EPYC), summing to 40 s.", "Its runs, timed or not, include those on the perfect crystal, and the semilocal search for the defect's structures."]}}